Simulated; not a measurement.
{"property": "formation energy and charge levels of a defect in a 2D semiconductor or insulator", "host": "monolayer GaSe (GaSe type)", "formula": "GaSe", "defect": "Ta on a site of Ga", "symbol": "Ta_Ga", "series": ["Atoms on a site of Ga, in monolayer GaSe, with what is put in changing", "Monolayers with Ta on the site of a cation, with the host changing"], "method": "Plane-wave PAW DFT in our DFT code, on a free-standing monolayer that repeats only in its plane, with no symmetry and no vibrations. r²SCAN+rVV10 made 93 rough relaxations in a cell of 48 sites at one k-point, from different sites, remade bonds, random moves and net spins, and from the lowest neutral shapes among 120 relaxations in a learned potential. The search had no starts from the learned potential PET-MAD. In 3,051 other cases its starts gave a neutral form over 0.1 eV (4% of a typical gap) below the other first starts' in 1.0%, and such a form of another defect in 2.4%. That test covered only neutral states. r²SCAN+rVV10 relaxed the lowest few at each charge in the main cell of 144 sites at Γ, and HSE06, which has no dispersion here, relaxed the lowest few of those, and each charge's shape at the next. r²SCAN+rVV10 also tried HSE06's lowest. rev-vdW-DF2 relaxed only r²SCAN+rVV10's lowest, or failing that HSE06's. Each of these three functionals has its own lattice, which is held. Forces were brought under 0.025 eV/Å. The charges from −2 to +2 were tried. The screened hybrid is a single point on HSE06's structure. It is r²SCAN with a share of exact exchange that follows the sheet's calculated screening, from 13% at short range to 100% at long range. Spin–orbit coupling is only in the values that name it, which are single points with any moment along the normal. Each listed charge's lowest state in the main cell was tested by our DFT code's search for lower electronic states. A charged cell is corrected to a lone defect by our own form of the dielectric-slab correction (after Komsa and others, Phys. Rev. X 4, 031044), with r²SCAN+rVV10's static polarisabilities and the far atoms' potentials.", "lab_check_and_known_error": "This kind missed its lab check for levels, sites and ionisation energies, and passed it for the type of doping. The levels were measured by tunnelling in Mo and W dichalcogenides on substrates, while these sheets are free, and are themselves uncertain by 0.1 to 0.35 eV. With spin–orbit shifts added, HSE06's one-electron levels missed 21 measured depths by 0.30 eV on average (14% of the gap, against a mark of 10%), mostly by being shallower, and ordered 87% of clearly different pairs rightly. Its charge transition levels missed 12 by 0.29 eV (15%), the screened hybrid's by 0.27 (14%), and both ordered only 55% rightly. HSE06 had the measured type of doping in 24 of 26 cases, and the site, shape or spin in 10 of 14, some of them measured on thicker crystals, and two hosts' ionisation energies missed by 3% on average. Before doubtful measurements were set aside those were 25 of 29, 10 of 15 and, for three hosts, 6%. No formation energy was checked against a measurement. In r²SCAN+rVV10, and mostly in Mo and W dichalcogenides, a cell about twice as large moved formation energies and levels by 0.02 eV on average (under 1% of the mean energy or gap), though a shallow carrier's can move by 0.2. In that functional VASP repeated 49 formation energies to 0.02 eV on average (0.7% of their mean size), and 99 levels to under 0.01 eV (0.3% of the gap). In 59 cases from across this kind, a search with three times the starts found an HSE06 state that was over 0.1 eV lower (4% of a typical gap) at 10 of 195 charges, by up to 0.85 eV, though at none in a Mo or W dichalcogenide.", "definitions": "A defect counts as named while its guests stay near their sites and no other atom leaves its own by most of a bond. Other defects of the same atoms, such as swaps, weren't searched in full. Charge transition levels are thermodynamic, between the lowest shapes and spins found at each charge, and include the weakly screened energy of charging a sheet in vacuum. Of the band gaps, only the screened hybrid's and G₀W₀'s have that energy too, so a level just beyond another method's edge (a negative depth) can be inside a free sheet's gap. The screened hybrid's depths can be a few tenths of an eV too large, as its gap is mostly wider than G₀W₀'s and lacks spin–orbit coupling. A substrate or a dielectric would narrow the gap, and make donors and acceptors shallower. A carrier spreads over the cell if its mean weight on the outer half of the atoms is over 60% of that on all. A charge that is only such a carrier isn't counted, and a method that doesn't hold a charge has no value for its levels. A defect that is positive at mid-gap acts as a donor, and one that is negative as an acceptor, while a neutral one may still be a deep trap. There two charges are given where a level lies within 0.1 eV, and a neutral defect's spread carrier counts as given up. The screening length is 2π times the in-plane polarisability. One-electron levels are Kohn–Sham eigenvalues above that method's valence band, aligned by the far atoms with no charge correction. They're among the ten bands on either side of the last filled one, less those that spread over the cell. Without spin or spin–orbit coupling each holds two electrons. HSE06's solid reservoirs have r²SCAN+rVV10's cells, which are scaled to its own minimum unless they hold layers, chains or molecules. In a limit that is rich in one of the host's elements, the monolayer sets the other's, and no further compound is considered. A method in which the monolayer is unstable against its elements has no such limits. Heights count from the bent sheet, and nearest atoms are in Å from the defect's middle, with z along the normal. Moments are Hirshfeld's. A small v is a vacancy.", "notes": ["Ta_Ga(-2) ended with other moments in r²SCAN+rVV10 with spin–orbit coupling than it started with.", "At the charge -2 the atoms ended as another defect than HSE06's, or didn't settle, in rev-vdW-DF2, so those values are left out.", "In the screened hybrid the charge +2 is stable over less than 0.15 eV, which is within the method's error."], "host_values": {"lattice_constants_Å": {"HSE06": [3.776], "r²SCAN+rVV10": [3.751], "rev-vdW-DF2": [3.793]}, "bonds_in_HSE06_Å": {"Ga–Ga": [2.46], "Ga–Se": [2.47]}, "band_gap_eV": {"HSE06": 2.85, "screened hybrid": 3.74, "r²SCAN+rVV10": 2.59, "rev-vdW-DF2": 1.86, "r²SCAN+rVV10 with spin–orbit coupling": 2.57, "G₀W₀ from r²SCAN, on HSE06's structure": 3.68}, "valence_band_from_the_vacuum_eV": {"HSE06": -6.31, "screened hybrid": -6.79, "r²SCAN+rVV10": -6.08, "rev-vdW-DF2": -6.02, "r²SCAN+rVV10 with spin–orbit coupling": -6.06}, "static_screening_length_in_r²SCAN+rVV10_Å": 37.5, "carriers_trapped_by_the_perfect_sheet": {"about": "In the same cells and methods, the sheet with no defect was searched for a pair of holes or of electrons that traps itself, from joined atoms and broken bonds, and in HSE06 for a single carrier, from a few distortions. A positive depth means that they are lower trapped than in the band, and a negative one that the state is metastable. No barrier to trapping was calculated, and none of this was checked against a measurement.", "states": [{"carriers": "two electrons", "structure_in_HSE06": "One Ga lies 0.44 Å inwards and 0.91 Å sideways from a site of Ga, with 2 Ga at 2.42 and 2.65 Å and 2 Se at 2.49 Å. From it, that site's other neighbours are 1 Se at 3.48 Å. One Ga lies 0.45 Å inwards and 0.92 Å sideways from a site of Ga, with 2 Ga at 2.42 and 2.65 Å and 2 Se at 2.48 and 2.50 Å. From it, that site's other neighbours are 1 Se at 3.50 Å. Those two sites are 4.51 Å apart.", "transition": "(0/-2)", "below_the_conduction_band_eV": {"HSE06": -0.55, "screened hybrid": -0.11, "r²SCAN+rVV10": -0.57}}, {"carriers": "a hole", "structure_in_HSE06": "No bond is made or broken. The largest moment is 0.08 μB, on Se.", "transition": "(+1/0)", "above_the_valence_band_eV": {"HSE06": -0.27, "screened hybrid": 0.17}}, {"carriers": "two holes", "structure_in_HSE06": "Of the host's atoms, these have drawn apart: Ga–Ga from 2.46 to 4.26 Å.", "transition": "(+2/0)", "above_the_valence_band_eV": {"HSE06": -0.57, "screened hybrid": -0.21, "r²SCAN+rVV10": -0.91}}]}, "formation_energy_eV_per_formula_unit": {"HSE06": -1.42, "r²SCAN+rVV10": -1.26, "rev-vdW-DF2": -1.06}}, "formation_energy_when_neutral_eV": {"from bcc Ta and solid Ga (Cmce)": {"HSE06": 2.52, "r²SCAN+rVV10": 2.61, "rev-vdW-DF2": 2.67}, "on the two limits": "They are lower bounds, since a guest's own compounds with the host's elements may form first, which can raise them by several eV.", "Ga-rich, with Ta from bcc Ta": {"HSE06": 2.52, "r²SCAN+rVV10": 2.61, "rev-vdW-DF2": 2.67}, "Se-rich, with Ta from bcc Ta": {"HSE06": 1.1, "r²SCAN+rVV10": 1.35, "rev-vdW-DF2": 1.61}}, "charge_with_the_Fermi_level_at_mid_gap": {"HSE06": "0", "screened hybrid": "0", "r²SCAN+rVV10": "0", "rev-vdW-DF2": "0"}, "charges_stable_within_the_gap": {"HSE06": [1, 0, -1], "screened hybrid": [2, 1, 0, -1, -2]}, "charge_transition_levels": [{"transition": "(+2/+1)", "from_the_vacuum_eV": {"HSE06": -6.42, "screened hybrid": -6.53, "r²SCAN+rVV10": -6.4, "rev-vdW-DF2": -6.25, "r²SCAN+rVV10 with spin–orbit coupling": -6.39}, "above_the_valence_band_eV": {"HSE06": -0.11, "screened hybrid": 0.27, "r²SCAN+rVV10": -0.32, "rev-vdW-DF2": -0.23, "r²SCAN+rVV10 with spin–orbit coupling": -0.33}, "below_the_conduction_band_eV": {"HSE06": 2.96, "screened hybrid": 3.47, "r²SCAN+rVV10": 2.91, "rev-vdW-DF2": 2.1, "r²SCAN+rVV10 with spin–orbit coupling": 2.9}, "notes_on_the_results": {"caution": ["In HSE06 and the screened hybrid the perfect sheet's own level for trapped holes is deeper than this one or within 0.2 eV of it, so in this step the defect holds them little better, if at all."]}}, {"transition": "(+1/0)", "from_the_vacuum_eV": {"HSE06": -5.38, "screened hybrid": -5.49, "r²SCAN+rVV10": -5.37, "rev-vdW-DF2": -5.29, "r²SCAN+rVV10 with spin–orbit coupling": -5.36}, "above_the_valence_band_eV": {"HSE06": 0.94, "screened hybrid": 1.3, "r²SCAN+rVV10": 0.71, "rev-vdW-DF2": 0.73, "r²SCAN+rVV10 with spin–orbit coupling": 0.7}, "below_the_conduction_band_eV": {"HSE06": 1.91, "screened hybrid": 2.44, "r²SCAN+rVV10": 1.88, "rev-vdW-DF2": 1.13, "r²SCAN+rVV10 with spin–orbit coupling": 1.87}}, {"transition": "(0/-1)", "from_the_vacuum_eV": {"HSE06": -3.84, "screened hybrid": -3.78, "r²SCAN+rVV10": -3.9, "rev-vdW-DF2": -4.33, "r²SCAN+rVV10 with spin–orbit coupling": -3.92}, "above_the_valence_band_eV": {"HSE06": 2.47, "screened hybrid": 3.02, "r²SCAN+rVV10": 2.18, "rev-vdW-DF2": 1.69, "r²SCAN+rVV10 with spin–orbit coupling": 2.14}, "below_the_conduction_band_eV": {"HSE06": 0.37, "screened hybrid": 0.72, "r²SCAN+rVV10": 0.41, "rev-vdW-DF2": 0.17, "r²SCAN+rVV10 with spin–orbit coupling": 0.43}}, {"transition": "(-1/-2)", "caution": "Some of these results are doubtful; see the notes after them.", "from_the_vacuum_eV": {"HSE06": -3.43, "screened hybrid": -3.45, "r²SCAN+rVV10": -3.42, "r²SCAN+rVV10 with spin–orbit coupling": -3.45}, "above_the_valence_band_eV": {"HSE06": 2.88, "screened hybrid": 3.35, "r²SCAN+rVV10": 2.66, "r²SCAN+rVV10 with spin–orbit coupling": 2.6}, "below_the_conduction_band_eV": {"HSE06": -0.04, "screened hybrid": 0.39, "r²SCAN+rVV10": -0.07, "r²SCAN+rVV10 with spin–orbit coupling": -0.03}, "notes_on_the_results": {"caution": ["At the charge -2 the same atoms were 1.0 eV lower as another defect, in r²SCAN+rVV10's rough search, though against the neutral state the counted one then gained most of that in the main cell."]}}], "agreement_of_the_methods": "HSE06, r²SCAN+rVV10 and rev-vdW-DF2 agree on the sign of the formation energy from the elements, and span 0.15 eV, or 6% of the largest. HSE06, screened hybrid, r²SCAN+rVV10 and rev-vdW-DF2 agree on its charge at mid-gap. From the vacuum, the 4 functionals' (+2/+1) levels span 0.28 eV, or 10% of HSE06's gap. From the vacuum, the 4 functionals' (+1/0) levels span 0.20 eV, or 7% of HSE06's gap. From the vacuum, the 4 functionals' (0/-1) levels span 0.55 eV, or 19% of HSE06's gap. From the vacuum, the 3 functionals' (-1/-2) levels span 0.03 eV, or 1% of HSE06's gap.", "states": [{"charge": 2, "method": "HSE06", "net_spin_μB": 0, "structure": "One Ta lies 0.41 Å outwards from a site of Ga, with 3 Se at 2.38 Å and 1 Ga at 2.70 Å.", "Bader_charges_e": ["Ta +1.61"], "one_electron_levels_in_the_gap_eV": {"HSE06": ["1.38 (×2): empty, 50% on Ta, 28% on Se, 22% on Ga", "1.98 (×2): empty, 37% on Se, 37% on Ta, 26% on Ga", "2.49: empty, 38% on Se, 37% on Ga, 25% on Ta"], "r²SCAN+rVV10 with spin–orbit coupling": ["0.82 (×2): empty", "0.90 (×2): empty", "1.54 (×4): empty", "2.07 (×2): empty", "2.50 (×4): empty"]}, "charge_correction_eV": 2.91, "nearest_atoms": ["Ta 0.00 0.00 1.65", "Ga 0.00 0.00 -1.05", "Se 1.98 -1.14 2.31", "Se 0.00 2.29 2.32", "Se -1.98 -1.15 2.32"]}, {"charge": 1, "method": "HSE06", "net_spin_μB": 1, "structure": "One Ta lies 0.38 Å outwards and 0.06 Å sideways from a site of Ga, with 3 Se at 2.42 and 2.46 (×2) Å and 1 Ga at 2.68 Å.", "largest_moments_μB": ["Ta 0.77"], "Bader_charges_e": ["Ta +1.50"], "one_electron_levels_in_the_gap_eV": {"HSE06": ["0.47: up, filled, 52% on Ta, 30% on Se, 18% on Ga", "1.66: up, empty, 53% on Ta, 26% on Se, 22% on Ga", "2.19 (×2): up, empty, 36% on Ta, 34% on Se, 29% on Ga", "2.65: up, empty, 41% on Se, 38% on Ga, 21% on Ta", "1.95: down, empty, 50% on Ta, 26% on Se, 24% on Ga", "2.34 (×2): down, empty, 38% on Ta, 31% on Ga, 31% on Se", "2.41: down, empty, 36% on Se, 33% on Ga, 31% on Ta", "2.74: down, empty, 47% on Se, 42% on Ga, 11% on Ta"], "r²SCAN+rVV10 with spin–orbit coupling": ["0.58: filled", "1.12: empty", "1.42: empty", "1.72: empty", "1.76: empty", "1.84: empty", "1.93: empty", "1.99: empty", "2.30: empty", "2.37: empty"]}, "charge_correction_eV": 0.73, "nearest_atoms": ["Ta 0.00 0.00 1.64", "Ga -0.05 0.02 -1.05", "Se 1.98 -1.16 2.39", "Se -0.09 2.31 2.45", "Se -2.05 -1.10 2.46"]}, {"charge": 0, "method": "HSE06", "net_spin_μB": 2, "structure": "One Ta lies 0.38 Å outwards from a site of Ga, with 3 Se at 2.50 Å and 1 Ga at 2.66 Å.", "largest_moments_μB": ["Ta 1.48", "Ga 0.07", "Se 0.05", "Se 0.05", "Se 0.05"], "Bader_charges_e": ["Ta +1.33"], "one_electron_levels_in_the_gap_eV": {"HSE06": ["0.92 (×2): up, filled, 57% on Ta, 26% on Se, 17% on Ga", "2.51 (×2): up, empty, 35% on Ga, 34% on Se, 32% on Ta", "2.79 (×2): down, empty, 44% on Ga, 36% on Se, 21% on Ta"], "r²SCAN+rVV10 with spin–orbit coupling": ["0.97: filled", "1.02: filled", "2.07: empty", "2.10: empty", "2.29: empty", "2.34: empty", "2.40: empty", "2.43: empty"]}, "nearest_atoms": ["Ta 0.00 0.00 1.67", "Ga 0.00 0.00 -0.99", "Se 2.04 -1.18 2.52", "Se 0.00 2.35 2.52", "Se -2.04 -1.18 2.52"], "next_states_found": [{"higher_by_eV": {"HSE06": 0.59}, "net_spin_μB": 0, "structure": "One Ta lies 0.51 Å outwards and 0.56 Å sideways from a site of Ga, with 3 Se at 2.37, 2.46 and 2.58 Å and 2 Ga at 2.71 and 2.84 Å. Of the host's atoms, these have drawn apart: Ga–Se from 2.47 to 3.11 Å."}]}, {"charge": -1, "method": "HSE06", "net_spin_μB": 1, "structure": "One Se lies 0.94 Å outwards and 0.52 Å sideways from a site of Se, with 1 Ta at 2.38 Å and 1 Ga at 2.53 Å. From it, that site's other neighbours are 1 Ga at 3.23 Å. One Ta lies 0.58 Å outwards and 0.70 Å sideways from a site of Ga, with 3 Se at 2.38, 2.53 and 2.65 Å and 3 Ga at 2.73, 2.79 and 3.26 Å. Those two sites are 2.47 Å apart.", "largest_moments_μB": ["Ta 0.75"], "Bader_charges_e": ["Se -0.76", "Ta +1.36"], "one_electron_levels_in_the_gap_eV": {"HSE06": ["0.07: up, filled, 64% on Se, 36% on Ga", "0.17: up, filled, 63% on Se, 34% on Ga", "0.81: up, filled, 39% on Ga, 35% on Se, 26% on Ta", "1.09: up, filled, 45% on Ta, 31% on Se, 24% on Ga", "2.28: up, empty, 41% on Ta, 30% on Se, 29% on Ga", "0.07: down, filled, 64% on Se, 36% on Ga", "0.19: down, filled, 62% on Se, 35% on Ga", "0.94: down, filled, 44% on Ga, 38% on Se, 18% on Ta", "2.43: down, empty, 36% on Ga, 32% on Se, 32% on Ta", "2.77: down, empty, 35% on Ta, 33% on Ga, 33% on Se"], "r²SCAN+rVV10 with spin–orbit coupling": ["0.07 (×2): filled", "0.20 (×2): filled", "0.73: filled", "0.82: filled", "1.06: filled", "1.75: empty", "1.88: empty", "2.05: empty", "2.43: empty", "2.54: empty"]}, "charge_correction_eV": 0.73, "nearest_atoms": ["Se 0.61 -0.70 3.35", "Ta -0.61 0.70 1.86", "Ga -1.05 0.78 -0.83", "Ga 2.04 1.06 1.05", "Se -3.08 -0.13 2.31", "Ga 0.54 -2.32 1.41", "Se -1.21 3.10 2.38", "Se 4.14 -0.10 2.24", "Se 2.51 -3.50 2.35", "Se -1.33 -3.56 2.43", "Ga -5.03 0.92 1.26", "Ga -3.17 4.16 1.28", "Ga -3.16 -2.36 1.30"], "next_states_found": [{"higher_by_eV": {"HSE06": 0.06}, "net_spin_μB": 3, "structure": "One Ta lies 0.40 Å outwards and 0.38 Å sideways from a site of Ga, with 3 Se at 2.48 and 2.57 (×2) Å and 3 Ga at 2.62 and 3.43 (×2) Å."}]}, {"charge": -2, "method": "HSE06", "net_spin_μB": 2, "structure": "One Se lies 1.30 Å outwards and 0.51 Å sideways from a site of Se, with 1 Ta at 2.36 Å and 1 Ga at 2.74 Å. From it, that site's other neighbours are 1 Ga at 3.42 Å. One Ta lies 0.69 Å outwards and 0.81 Å sideways from a site of Ga, with 3 Se at 2.36, 2.63 and 2.67 Å and 3 Ga at 2.74, 2.79 and 2.86 Å. Those two sites are 2.47 Å apart.", "largest_moments_μB": ["Ta 1.19", "Ga 0.15", "Ga 0.10", "Se 0.06"], "Bader_charges_e": ["Se -0.77", "Ta +1.28"], "one_electron_levels_in_the_gap_eV": {"HSE06": ["0.20: up, filled, 64% on Se, 35% on Ga", "0.38: up, filled, 59% on Se, 36% on Ga, 6% on Ta", "0.90: up, filled, 44% on Ga, 39% on Se, 17% on Ta", "1.19: up, filled, 34% on Se, 34% on Ta, 32% on Ga", "1.37: up, filled, 50% on Ta, 29% on Se, 20% on Ga", "0.22: down, filled, 64% on Se, 36% on Ga", "0.46: down, filled, 58% on Se, 37% on Ga, 5% on Ta", "1.08: down, filled, 46% on Ga, 39% on Se, 14% on Ta", "2.40: down, empty, 44% on Ga, 36% on Se, 20% on Ta"], "r²SCAN+rVV10 with spin–orbit coupling": ["0.20 (×2): filled", "0.45 (×2): filled", "0.85 (×2): filled", "1.32: filled", "1.42: filled", "2.05: empty", "2.17: empty"]}, "charge_correction_eV": 2.97, "nearest_atoms": ["Se 0.32 -0.56 3.72", "Ta -0.75 0.62 1.98", "Ga -1.20 0.87 -0.76", "Ga 0.29 -1.97 1.37", "Ga 1.80 1.09 1.12", "Se -1.34 3.15 2.39", "Se -3.30 -0.07 2.41", "Se 3.98 0.01 2.26", "Se 2.26 -3.28 2.33", "Se -1.50 -3.42 2.41", "Ga -3.27 4.22 1.30", "Ga -5.17 1.01 1.28", "Ga -3.34 -2.24 1.30", "Ga 0.49 4.31 1.25"], "next_states_found": [{"higher_by_eV": {"HSE06": 0.75}, "net_spin_μB": 2, "structure": "One Ga lies 0.48 Å inwards and 1.17 Å sideways from a site of Ga, with 1 Ga at 2.43 Å, 2 Se at 2.48 and 2.55 Å and 1 Ta at 2.65 Å. From it, that site's other neighbours are 1 Se at 3.73 Å. One Ta lies 0.27 Å inwards and 0.38 Å sideways from a site of Ga, with 2 Ga at 2.58 and 2.65 Å and 4 Se at 2.59, 2.63, 2.67 and 2.79 Å. Those two sites are 3.78 Å apart, in one plane of atoms. The sheet bends by 0.3 Å across the cell."}]}], "lowest_neutral_shapes_of_the_search": [{"method": "r²SCAN+rVV10, roughly, in the small cell", "above_the_lowest_eV": 0.0, "net_spin_μB": 2, "structure": "One Ta lies 0.37 Å outwards from a site of Ga, with 3 Se at 2.49 Å and 1 Ga at 2.63 Å."}, {"method": "r²SCAN+rVV10, roughly, in the small cell", "above_the_lowest_eV": 0.46, "net_spin_μB": 2, "structure": "One Se lies 1.06 Å inwards and 0.33 Å sideways from a site of Se, with 3 Ga at 2.49 (×2) and 2.64 Å and 1 Ta at 2.76 Å. One Ta lies 0.11 Å inwards and 0.43 Å sideways from a site of Ga, with 4 Se at 2.53, 2.55 (×2) and 2.76 Å and 1 Ga at 2.60 Å. Those two sites are 4.21 Å apart."}, {"method": "r²SCAN+rVV10, roughly, in the small cell", "above_the_lowest_eV": 0.48, "net_spin_μB": 0, "structure": "One Ta lies 0.50 Å outwards and 0.55 Å sideways from a site of Ga, with 3 Se at 2.39, 2.45 and 2.57 Å and 2 Ga at 2.69 and 2.80 Å. Of the host's atoms, these have drawn apart: Ga–Se from 2.46 to 3.05 Å."}, {"method": "r²SCAN+rVV10, roughly, in the small cell", "above_the_lowest_eV": 0.63, "net_spin_μB": 0, "structure": "One Ta lies 0.42 Å outwards and 0.37 Å sideways from a site of Ga, with 3 Se at 2.43 (×2) and 2.54 Å and 3 Ga at 2.60, 3.42 and 3.46 Å."}], "run_times": ["r²SCAN+rVV10 single point in our DFT code (48 atoms): 17 s on 4 vCPUs (AMD EPYC).", "r²SCAN+rVV10 rough relaxations of the search, up to eight in turn, in our DFT code, 23 runs (48 atoms): 99 to 3,305 s each on 4 vCPUs (AMD EPYC 9755).", "relaxations with a learned potential, and not DFT (48 atoms): 6 s on one shared H100.", "r²SCAN+rVV10 single point in our DFT code, 7 runs (144 atoms): 64 to 356 s each on 16 vCPUs (AMD EPYC, AMD EPYC 9755).", "r²SCAN+rVV10 relaxation in our DFT code, 11 runs (144 atoms): 228 to 792 s each on 16 vCPUs (AMD EPYC 9755, Intel Xeon 6975P-C).", "HSE06 single point in our DFT code (144 atoms): 14 s on one H200.", "HSE06 relaxation in our DFT code, 16 runs (144 atoms): 20 to 100 s each on one H100.", "HSE06 search for a lower electronic state in our DFT code, 6 runs (144 atoms): 49 to 96 s each on one H100.", "r²SCAN+rVV10 search for a lower electronic state in our DFT code, 5 runs (144 atoms): 623 to 1,236 s each on 16 vCPUs (AMD EPYC 9755).", "screened hybrid single point in our DFT code (144 atoms): 48 s on one H200.", "screened hybrid single point with a search for a lower electronic state in our DFT code, 5 runs (144 atoms): 69 to 246 s each on one H100.", "rev-vdW-DF2 single point in our DFT code (144 atoms): 47 s on 16 vCPUs (AMD EPYC).", "rev-vdW-DF2 relaxation with a search for a lower electronic state in our DFT code, 5 runs (144 atoms): 252 to 799 s each on 16 vCPUs (AMD EPYC 9755).", "r²SCAN+rVV10 spin–orbit single point in our DFT code (144 atoms): 16 s on one H200.", "r²SCAN+rVV10 spin–orbit single point with a search for a lower electronic state in our DFT code, 5 runs (144 atoms): 40 to 106 s each on one H100."]}